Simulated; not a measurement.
{"material": "amorphous SiO₂/largely crystalline HfO₂ with an oxide layer of 50% Sc and 50% Te", "family": "dipole layers between amorphous silica and largely crystalline hafnia", "design": {"dopant": "Sc", "codopant": "Te", "share": 50}, "added_cations_1e14_per_cm2": {"Sc": 3.63, "Te": 3.63}, "method": "Learned potentials made this structure. NEP89 quenched the two films, and PET-MAD relaxed them, and then, with every mass set to 25 u, melted the middle of the stack at 5000 K, held it at 3200 K for 4.5 ps, cooled it to 1400 K in 9 ps and then to 100 K, and relaxed it. r²SCAN in our DFT code at 500 eV (PAW, Γ point, dipole correction) then relaxed it for up to 12 steps, towards 0.12 eV/Å. Atoms tagged 0 stayed where the potentials put them, and those tagged 2 moved as one body. The undoped stacks' and crystalline oxides' values were calculated beforehand in our DFT code, with the same PAW files. A threshold shift is the vacuum step of a blank, which is the same stack with a layer of HfO₂, less this stack's.", "check_against_measurements": {"summary": "This method missed its check against measured shifts twice. At first, against the stack with no layer, only three of La, Al, Y, Mg and Sc had the right sign, where four were asked. The blank was brought in after that, and Ti, Ta, Sr and three lanthanides were tried, the last with Y standing in for them in the melt. Differences between layers were then 0.32 V off (root mean square), where 0.25 was allowed and predicting no change gives 0.44. Against the blank, ten of the 11 shifts were too negative, and two of the three measured as positive weren't reproduced. The most negative shift was about twice the largest reported for it, and for the four new elements with negative measured shifts, differences were no better than predicting none. So the check supports a large change's direction, and not its size. Most measured doses are unknown, and two values are inferred from abstracts. The other elements, and the gap, thickness and energy, are unchecked.", "properties": {"threshold shift": {"bar": "missed, with differences between layers 0.32 V off, where 0.25 was allowed and predicting no change gives 0.44, and two of three measured positive shifts not reproduced", "least_change_taken_as_resolved": "0.75 V"}}}, "limits": "There is no silicon channel, gate metal or fixed charge, and the layer was put at the interface by hand. The potentials have no explicit long-range electrostatics. PET-MAD's energies favour large dipoles more than r²SCAN's do, so it probably exaggerates differences between layers. The slab's free faces can set its gap. The melt's height is fixed by an assumed volume for each oxide, which the added thickness mostly repeats.", "zero_of_the_shifts": "The blank only adds HfO₂ to HfO₂, which should shift nothing, yet its vacuum step lies 0.26 ± 0.05 V from that of the stack with no layer, for an unknown cause. So the zero of these shifts is unsure by about that much, and those from the blank were mostly more negative than the measured ones.", "cells": 126, "threshold_shift_V": {"mean": -0.511, "standard_error": 0.065}, "added_thickness_angstrom": {"mean": 2.896, "standard_error": 0.026}, "slab_gap_r2SCAN_plus_HSE06_opening_eV": {"mean": 4.379, "standard_error": 0.049}, "energy_per_cation_from_crystalline_oxide_eV": {"mean": -0.095, "standard_error": 0.032}, "single_cells_shifts_V": [-0.43, -2.34, -0.96, -1.62, -0.93, 0.78, -1.33, -0.74, 0.04, -1.6, 0.28, -0.87, -0.77, -0.65, 0.44, -1.12, -1.28, -0.5, 0.8, -0.5, -0.13, -0.27, -0.97, 0.37, -0.02, -0.73, -0.46, -1.34, -0.58, -0.93, 0.03, -0.71, -0.9, 0.32, 0.11, -0.04, -0.28, 0.38, -0.02, -1.12, -2.53, -0.02, -1.65, -0.73, 1.01, -0.24, 0.24, -0.04, -0.66, -1.07, -0.85, 0.62, -0.92, 0.79, 0.17, -0.32, -0.6, -0.12, 0.32, -1.97, -0.45, -1.23, -0.44, -0.89, -2.68, -0.94, -0.26, 0.36, -1.33, -1.17, 0.16, -0.02, 0.52, -0.83, 0.02, -1.11, -0.8, -0.76, -0.57, -0.5, -2.11, -0.53, -1.17, -0.14, -0.35, 0.27, 0.02, -1.13, -1.03, 0.16, -1.13, -0.41, -1.67, 0.98, 0.42, -0.33, -0.11, -1.23, -1.02, -0.59, 0.1, -0.67, 0.22, 0.75, 0.51, -0.48, -0.65, -0.05, -0.42, 0.01, -0.7, -0.29, -0.92, -0.96, -0.14, -0.97, -1.56, 0.23, -0.83, -1.51, 0.5, 0.01, -1.49, -1.11, -0.76, -0.01], "report": "Means over 126 cells, each ± its standard error. Learned potentials melted, quenched and relaxed them, and r²SCAN relaxed their middles further.\nLeft out: 2 because the gap was under 0.2 eV.\nThreshold shift from the blank: −0.51 ± 0.06 V. Single cells scatter by 0.73 V, with quartiles of −0.96, −0.50 and +0.01 V.\nThat is a dipole of −0.19 ± 0.02 D for each added cation, counted positive where the hafnia's side is positive.\nFrom the stack with no layer, the shift would be −0.25 ± 0.07 V. The check against measurements didn't settle which zero is better.\nFormal ionic charges on the same atoms, with no electronic screening, would give −5.85 ± 0.50 V from the blank.\nIn 4 of the cells, HSE06 at fixed atoms moves the shift by −0.10 ± 0.01 V. That isn't included.\nMeasured with Sc alone, in other stacks: −0.05 V for a whole film of its oxide, with fixed charge taken out (Adachi et al., ECS Transactions 11(4), 157, 2007).\nNo measured shift was compared for Te.\nSc: effective coordination number 4.9, with Sc–O bonds of 2.07 Å. Of its oxygens, 29% also bind Si and 60% Hf. Its depths have a standard deviation of 2.0 Å.\nTe: effective coordination number 3.2, with Te–O bonds of 1.92 Å. Of its oxygens, 25% also bind Si and 52% Hf. Its depths have a standard deviation of 1.8 Å.\nAgainst the stack with no layer, Si–O–Si bridges change by −0.8 ± 0.2 a cell, and oxygens on just one Si by +1.7 ± 0.4. Against the blank, whose HfO₂ itself opens about two bridges, they change by +1.2 ± 0.2 and −2.4 ± 0.4.\nThickness added to the stack with no layer: +2.90 ± 0.03 Å. The melt was held 2.82 Å taller, by an assumed 38.9 Å³ for each added cation with its oxygen, so this thickness mostly repeats an input.\nGap of the whole slab: 4.38 ± 0.05 eV, against 5.09 in the blank. It is r²SCAN's mean of 3.37 eV, plus the 1.01 eV that HSE06 adds in 4 of the cells.\nIn r²SCAN the highest filled state lies 88% on O, 7% on Te, with 32% in the two unmelted outer layers. In r²SCAN the lowest empty state lies 44% on Te, 43% on O, 6% on Hf, with 4% in the two unmelted outer layers. A state's shares are as our DFT code divides it among the atoms, and another division would give other shares.\nEnergy to take in a cation from Sc₂O₃ (space group 206, relaxed in r²SCAN in VASP) and TeO₂ (space group 61, relaxed in r²SCAN in VASP): −0.10 ± 0.03 eV. It includes what the fast quench leaves in the glass.\nr²SCAN's root mean square force on the melted atoms was 0.23 eV/Å before it relaxed them. The largest force left in a cell has a median of 0.10 eV/Å, and is at most 0.93.", "run_times": ["melt and quench of 2 cells with the learned potential PET-MAD, 64 runs (166 atoms): 2,055 to 4,814 s each on 4 vCPUs (AMD EPYC, Intel Xeon).", "r²SCAN relaxation in our DFT code, 128 runs (166 atoms): 116 to 928 s each on 16 vCPUs (AMD EPYC, Intel Xeon).", "HSE06 single point in our DFT code, 4 runs (166 atoms): 445 to 542 s each on 16 vCPUs (AMD EPYC)."]}